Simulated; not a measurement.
{"formula": "BiMgFeO5", "space_group": "P2_1/c", "property": "band gap", "method": {"name": "HSE06, without phonons or spin–orbit coupling, but for the values that name the coupling", "program": "dft", "known_error": "In our tests on 44 magnetic insulators of 3d metals, HSE06 missed the measured gap, mostly an edge of absorption, by 0.7 eV on average, and was usually too wide."}, "notes": ["Whether the gap is direct is judged in the zone of the magnetic cell, which is twice as large as the crystal's primitive cell and folds its bands.", "That is with the moments along c, and is only an estimate, since a magnet's band edges may be other states in the two methods.", "The remaining notes are on the crystal's structure and ground state.", "r²SCAN+U can choose the wrong magnetic order, or give one to a crystal that really has none."], "structure": {"cell": {"a": 5.295, "b": 10.345, "c": 8.34, "beta": 110.42}, "sites": [["Bi", "4e", 0.0363, 0.1032, 0.158], ["Mg", "4e", 0.462, 0.0892, 0.8337], ["Fe", "4e", 0.1398, 0.6155, 0.9469], ["O", "4e", 0.1503, 0.5458, 0.1634], ["O", "4e", 0.1858, 0.2121, 0.6947], ["O", "4e", 0.24, 0.0433, 0.99], ["O", "4e", 0.2869, 0.7153, 0.5016], ["O", "4e", 0.3174, 0.5288, 0.8139]], "relaxed_in": "r²SCAN+U (U = 2.5 eV on Fe)", "starting_structure": "a calculated one from the Materials Project"}, "values": {"band_gap_eV": 2.07, "gap_type": "indirect", "least_direct_gap_eV": 2.12, "band_gap_with_spin_orbit_eV": 2.1, "sizes_of_the_largest_moments_within_atomic_spheres_μB": {"Fe": 3.89, "O": 0.16}}, "ground_state": {"method": "r²SCAN+U", "program": "dft", "energy_above_hull_meV_per_atom": 92, "band_gap_eV": 1.09, "band_gap_with_spin_orbit_eV": 1.12, "magnetic_order": "antiferromagnetic"}, "notes_on_the_results": {"notes": ["The gap with spin–orbit coupling is HSE06's, plus the 0.03 eV that the coupling adds to the gap in r²SCAN+U on this structure."]}, "run_times": {"this_property": ["HSE06 single point with band energies (64 atoms, 6 k-points, bands at 6 k-points, spin-polarised): 3.5 min on 32 vCPUs (Intel Xeon)."]}}